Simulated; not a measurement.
{"formula": "Y5Si3", "space_group": "P6_3/mcm", "property": "relaxed structure and ground state", "method": {"name": "RPBE", "program": "dft", "in_general": "The crystal is relaxed with density functional theory in a plane-wave PAW code, using RPBE, a GGA functional, with spin. DFT starts from a learned potential's guess (PET-MAD or PET-OMat) where that lies near the starting structure, and from the starting structure too where the guess goes far. A few collinear magnetic orders are tried wherever a moment survives, and the relaxation keeps the starting symmetry unless such an order lowers it. All this is at 0 K, for perfectly ordered crystals, without zero-point energy, spin–orbit coupling, a Hubbard U or long-range dispersion forces."}, "values": {"volume_Å3_per_atom": 25.27, "density_g_per_cm3": 4.34, "formation_energy_eV_per_atom": -0.714, "band_gap_eV": 0.0, "magnetic_order": "none"}, "structure": {"cell": {"a": 8.511, "c": 6.446}, "sites": [["Y", "4d", "1/3", "2/3", 0], ["Y", "6g", 0.2439, 0, 0.25], ["Si", "6g", 0.6058, 0, 0.25]], "relaxed_in": "RPBE", "starting_structure": "a calculated one from the Materials Project", "before_relaxation": {"space_group": "P6_3/mcm", "cell": {"a": 8.453, "c": 6.401}, "sites": [["Y", "4d", "1/3", "2/3", 0], ["Y", "6g", 0.2434, 0, 0.25], ["Si", "6g", 0.6061, 0, 0.25]]}}, "notes_on_the_results": {"notes": ["Relaxed Y₅Si₃: space group P6_3/mcm, 16 atoms in the primitive cell, 25.27 Å³ per atom, 4.34 g/cm³", "Neighbours: Y1 has 6 Si at 3.07 Å and 8 Y (2 at 3.22 and 6 at 3.66 Å). Y2 has 5 Si (2 at 2.93, 1 at 3.08 and 2 at 3.47 Å) and 6 Y (2 at 3.60 and 4 at 3.66 Å). Si has 9 Y (7 at 2.93 to 3.08 and 2 at 3.47 Å). The shortest Si–Si distance is 3.69 Å.", "Formation energy: −0.714 eV per atom, from hcp Y (space group P6_3/mmc) and Si (space group Fd-3m).", "Magnetism: no moments. No lower state came from starting with parallel or opposed spins.", "Band gap (RPBE): none, so it is a metal. The density of states at the Fermi level, averaged over about 0.1 eV, is 0.59 per eV per atom."]}, "run_times": {"this_calculation": ["RPBE single point, 9 runs (16 atoms): from 8 s (96 k-points, light settings) to 19 s (96 k-points, spin-polarised, light settings) on 4 vCPUs (AMD EPYC), summing to 2.1 min.", "RPBE single point, 2 runs (spin-polarised, light settings): 11 s (16 atoms, 96 k-points) and 15 s (32 atoms, 48 k-points) on 16 vCPUs (AMD EPYC).", "RPBE relaxation (16 atoms, 150 k-points, 5 steps): 7 s on 16 vCPUs (AMD EPYC).", "RPBE single point with band energies (16 atoms, 150 k-points, bands at 68 k-points): 14 s on 16 vCPUs (AMD EPYC).", "Together these used 21 vCPU-minutes."]}}